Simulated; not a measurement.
{"formula": "BaIr4In6", "space_group": "I-42m", "property": "orbital make-up of the electronic states", "method": {"name": "r²SCAN, with Löwdin's projections of the states", "program": "our DFT code", "known_error": "In our tests on 61 crystals, our DFT code and VASP agreed within 0.05 eV on a centre and 1 point on a share nine times in ten, but another choice of orbitals often changes a share by 10 to 60% of itself, and typically moves a centre by 0.1 eV, or by 0.3 for an early metal's d and 0.7 for a metal's p."}, "notes": ["Our DFT code projects the states on free atoms' orbitals, made orthogonal by Löwdin's method, and our own script averages over energy, so counts and shares are approximate.", "A shell's centre is the mean energy of the middle 80% of its filled states, over all its element's atoms, and its marks are the means around their 10% and 90% points. Its count includes its share of the bonds, so a formally empty shell has one too.", "Energies are from the Fermi level, and states are counted down to −12 eV, or −17 for Ba 5p, In 5s and In 5p. A shell may have gaps between its marks, so its centre is a mean and needn't be a level. Weight in a distant band can pull a mark far out, and the centre too.", "Densities of states are of both spins, and are converged to about 5%, except beside narrow peaks and in dips. Those at the Fermi level are averaged over about 0.1 eV, so beside a steep edge they take in its tail.", "The rest of the states lies in shells that aren't named, such as most elements' outer s, or in no orbital, as between the atoms. Most metals' empty p shells aren't projected on, so their neighbours' counts and shares take in part of that weight.", "The empty d shell of Ba is projected on for the shares, and not for the counts.", "The d shell of Ba is wide enough to take in part of the neighbours' states, so its weight at the Fermi level can be too high.", "These states are calculated without spin–orbit coupling, which would split Ba 5p, In 5p and Ir 5d."], "values": {"filled_shells": {"Ba 5p": {"electrons_per_atom": 5.9, "centre_eV": -13.3, "lower_mark_eV": -13.6, "upper_mark_eV": -12.3}, "Ir 5d": {"electrons_per_atom": 8.2, "centre_eV": -2.2, "lower_mark_eV": -4.5, "upper_mark_eV": -0.7}, "In 5s": {"electrons_per_atom": 1.3, "centre_eV": -5.29, "lower_mark_eV": -7.8, "upper_mark_eV": -1.5}, "In 5p": {"electrons_per_atom": 1.9, "centre_eV": -2.98, "lower_mark_eV": -7.1, "upper_mark_eV": -0.5}}, "states_at_the_fermi_level_per_eV_per_atom": 0.64, "mean_states_per_eV_per_atom_in_ranges_from_the_fermi_level": {"−1.5 to 0 eV": 1.03, "−0.3 to 0 eV": 0.8, "0 to 0.3 eV": 0.53, "0 to 1.5 eV": 0.31}, "shares_at_the_fermi_level_percent": {"In 5p": 43, "Ir 5d": 40, "In 5s": 6, "Ba 5d": 5, "the rest": 6}, "states_at_the_fermi_level_per_eV_per_atom_of_its_element": {"Ba 5d": 0.38, "Ir 5d": 0.7, "In 5s": 0.066, "In 5p": 0.5}}, "structure": {"cell": {"a": 7.054, "c": 9.943}, "sites": [["Ba", "2a", 0, 0, 0], ["Ir", "8i", 0.1604, 0.1604, 0.4205], ["In", "4c", 0, 0.5, 0], ["In", "8i", 0.1868, 0.1868, 0.7067]], "relaxed_in": "r²SCAN", "starting_structure": "a calculated one from the Alexandria database"}, "ground_state": {"method": "r²SCAN", "program": "our DFT code", "energy_above_hull_meV_per_atom": 44, "magnetic_order": "none"}, "notes_on_the_results": {"notes": ["Within 1.5 eV of the Fermi level the density of states, per eV and atom and averaged over about 0.1 eV, is highest (1.47) at the lower end of that range. Unaveraged, it is under 0.002, as in a gap or a very light band, from about +0.78 to +1.03 eV."]}, "run_times": {"this_property": ["Our DFT code, r²SCAN single point with density of states, 2 runs (11 atoms, 7×7×7 k-mesh, 13×13×13 k-mesh for the density of states): 50 to 58 s each on 16 vCPUs (AMD EPYC).", "Of these, the runs added for the analysis of the shells (methods run: r²SCAN) used 15 vCPU-minutes.", "Of these, the runs added for the analysis of the Fermi level (methods run: r²SCAN) used 13 vCPU-minutes.", "A calculation may also rest on runs that weren't added for it."]}}